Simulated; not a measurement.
{"formula": "YScNiRu", "space_group": "F-43m", "property": "Bader charges", "method": {"name": "r²SCAN, with Bader's analysis of the density", "program": "our DFT code", "known_error": "In our tests on over 100 crystals, our DFT code's and VASP's mean charges of an element differed by 0.01 e in the median, and by about 0.3 e at most, in perchlorates, where our DFT code's match a calculation with all the electrons."}, "notes": ["A Bader charge is not an oxidation state: in a salt it's usually smaller, and in an alloy it also counts how the atoms share the space.", "Our own script averages the atoms' charges, and gives any maximum of the density on a bond between two like atoms of a non-metal or metalloid to those atoms.", "Electrons between the atoms, as in an electride, count as an atom's unless the density has a maximum there."], "caution": "The crystal's structure or ground state is in some doubt; see the notes after the results.", "structure": {"cell": {"a": 6.566}, "sites": [["Y", "4a", 0, 0, 0], ["Sc", "4b", 0.5, 0.5, 0.5], ["Ni", "4c", 0.25, 0.25, 0.25], ["Ru", "4d", 0.75, 0.75, 0.75]], "relaxed_in": "r²SCAN", "starting_structure": "a calculated one from the Alexandria database"}, "values": {"mean_charges_e": {"Y": 1.5, "Sc": 1.49, "Ni": -1.14, "Ru": -1.85}, "mean_basin_volumes_Å3": {"Y": 14.2, "Sc": 11.1, "Ni": 19.6, "Ru": 25.9}}, "ground_state": {"method": "r²SCAN", "program": "our DFT code", "energy_above_hull_meV_per_atom": 54, "magnetic_order": "ferromagnetic"}, "notes_on_the_results": {"notes": ["The remaining notes are on the crystal's structure and ground state.", "DFT often gives a metal weak moments that the real one lacks, so this one's may not be real."]}, "run_times": {"this_property": ["Our DFT code, r²SCAN single point with Bader charges (4 atoms, 14×14×14 k-mesh, spin-polarised): 68 s on 4 vCPUs (Intel Xeon)."]}}